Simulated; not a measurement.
{"formula": "Y4GaAl", "space_group": "C2/c", "property": "relaxed structure and formation energy", "method": {"name": "r²SCAN", "program": "dft", "known_error": "On alloys and other crystals with few anions or none in our tests, it missed measured formation enthalpies by 0.05 eV per atom and volumes by 1.5% on average. Its competing phases and elements may have used any of our builds. Put on one zero, their energies agreed within 0.13 meV per atom in nine of ten, but about one magnetic run in fifty ended in another state."}, "notes": ["A learned potential took the relaxation's first steps, and DFT finished it. No distortion of lower symmetry was looked for, except any that an order of spins or orbitals brings, so the crystal may be unstable against one.", "The hull is built from a list of measured and predicted phases of these elements, in the same method. Most of those were relaxed by a learned potential and then loosely by DFT, which in a few left the potential's cell as it was.", "In our tests the cohesive energies of 22 transition metals missed by 0.4 eV per atom on average, and a compound carries its elements' errors in proportion.", "The states at the Fermi level are averaged over about 0.1 eV.", "A label such as Y1 counts that element's sites, in the structure's order.", "The formation energy is relative to hcp Y (ferromagnetic in r²SCAN, unlike the real metal; the moments lower that metal by about 40 meV per Y atom), α-Ga and fcc Al.", "Our list of phases has no other structure of this formula, so none was compared."], "caution": "Some of these results are doubtful; see the notes after them.", "values": {"formation_energy_eV_per_atom": -0.356, "energy_above_hull_meV_per_atom": 85, "cohesive_energy_eV_per_atom": 4.18, "band_gap_eV": 0.0, "states_at_fermi_level_per_eV_per_atom": 0.84, "unenhanced_sommerfeld_coefficient_mJ_per_K2_per_mol_of_atoms": 1.97, "density_g_per_cm3": 4.47, "volume_Å3_per_atom": 28.03, "magnetic_order": "ferromagnetic", "kind_of_order_is_decided_in_this_method": false, "net_moment_μB_per_formula_unit": 1.92, "dimensions_of_bonding": 3, "is_polar": false, "nearest_neighbours_Å": {"Y–Ga": 3.0, "Y–Al": 3.14}, "neighbours": {"Y1": "2 Ga at 3.04 and 3.09 Å, 2 Al at 3.17 and 3.18 Å and 8 Y at 3.46 to 3.72 Å", "Y2": "2 Ga at 3.00 and 3.02 Å, 3 Al (1 at 3.14, 1 at 3.20 and 1 at 3.98 Å) and 8 Y at 3.40 to 3.72 Å", "Ga": "8 Y at 3.00 to 3.09 Å and 2 Ga at 3.06 Å", "Al": "10 Y (8 at 3.14 to 3.20 and 2 at 3.98 Å)"}, "lowest_mixture_of_other_formulas": [{"formula": "Y12GaAl7", "space_group": "I4/mcm", "share_of_atoms": 0.476, "formation_energy_eV_per_atom": -0.438, "structure_is_by_analogy": true}, {"formula": "Y3Ga2", "space_group": "I4/mcm", "share_of_atoms": 0.357, "formation_energy_eV_per_atom": -0.653, "structure_is_from": "the Materials Project"}, {"formula": "Y", "share_of_atoms": 0.167}], "energy_above_that_mixture_meV_per_atom": 85}, "structure": {"cell": {"a": 9.034, "b": 13.627, "c": 6.112, "beta": 116.6}, "sites": [["Y", "8f", 0.1227, 0.181, 0.0834], ["Y", "8f", 0.2016, 0.4293, 0.3034], ["Ga", "4e", 0, 0.0018, 0.25], ["Al", "4e", 0, 0.628, 0.25]], "relaxed_in": "r²SCAN", "before_relaxation": {"source": "a calculated one from the Alexandria database", "space_group": "C2/c", "cell": {"a": 9.04, "b": 13.614, "c": 6.095, "beta": 116.64}, "sites": [["Y", "8f", 0.123, 0.1814, 0.084], ["Y", "8f", 0.2012, 0.4284, 0.3043], ["Ga", "4e", 0, 0.0007, 0.25], ["Al", "4e", 0, 0.6284, 0.25]]}}, "notes_on_the_results": {"notes": ["The magnetic order is undecided, since the lowest states are too close to rank with confidence. DFT often gives a metal weak moments that the real one lacks, so this one's may not be real."]}, "run_times": {"relaxation_and_ground_state": ["The learned potential PET-MAD, first guess at the structure, which DFT may not use (12 atoms): 12 s on 4 vCPUs (Intel Xeon).", "r²SCAN single point, 2 runs (12 atoms): 10 s (96 k-points, light settings) and 33 s (36 k-points, spin-polarised) on 4 vCPUs (AMD EPYC).", "r²SCAN single point, 18 runs (spin-polarised): from 12 s (12 atoms, 96 k-points, light settings) to 88 s (24 atoms, 144 k-points) on 16 vCPUs, summing to 11 min.", "r²SCAN relaxation, 2 runs (spin-polarised): 36 s (12 atoms, 126 k-points, 5 steps) and 1.7 min (24 atoms, 144 k-points, 4 steps) on 16 vCPUs (AMD EPYC).", "r²SCAN single point with band energies (12 atoms, 288 k-points, bands at 219 k-points, spin-polarised): 59 s on 16 vCPUs (AMD EPYC).", "Together these used 3.9 vCPU-hours."]}}